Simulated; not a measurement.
{"formula": "Rb3NpGe2O8", "space_group": "C2/m", "property": "electric field gradients and quadrupole couplings", "method": {"name": "r²SCAN+U (U = 1 eV on Np)", "program": "dft", "known_error": "In our tests on 74 crystals, none a known magnet or with a U, 83 quadrupole couplings lay typically 10% from the measured ones, but small ones can be far off, and in four salts with nearly degenerate d orbitals Fe's Mössbauer splittings were mostly 1.6 to 3 times too large."}, "notes": ["The gradients are for atoms at rest. Vzz is the tensor's principal value of largest size. A coupling is the size of eQVzz/h, for the isotope's tabulated quadrupole moment Q (Stone, IAEA, INDC(NDS)-0833, 2021). A site's number counts its element's sites in the structure's order.", "Spin–orbit coupling is left out, which can move the gradients at and beside Np. In our tests it moved some heavy elements' by next to nothing, and Bi's in Bi₂Se₃ by over half.", "The gradients are those of the magnetic state, whose order, uneven filling of the orbitals or slight distortion can give a site a gradient or an asymmetry that the structure's symmetry forbids. Where it makes a site's atoms differ, the largest is given. An NQR line leaves out the hyperfine field of that order, which would split it.", "The remaining notes are on the crystal's structure and ground state.", "The ground state's moments on neptunium are the spins alone, without the orbital moments that spin–orbit coupling brings. The real moments on neptunium, and their order, may be quite different, or they may vanish.", "With spin–orbit coupling a gap in r²SCAN+U is usually too narrow, so it needn't be nearer the real one than the gap without.", "r²SCAN+U can choose the wrong magnetic order, or give one to a crystal that really has none."], "caution": "The crystal's structure or ground state is in some doubt; see the notes after the results.", "structure": {"cell": {"a": 9.747, "b": 5.866, "c": 8.5, "beta": 90.58}, "sites": [["Rb", "2a", 0, 0, 0], ["Rb", "4i", 0.3092, 0, 0.2128], ["Np", "2c", 0, 0, 0.5], ["Ge", "4i", 0.344, 0, 0.7079], ["O", "4i", 0.2066, 0, 0.566], ["O", "4i", 0.2791, 0, 0.8928], ["O", "8j", 0.0512, 0.2573, 0.3248]], "relaxed_in": "r²SCAN+U (U = 1 eV on Np)", "starting_structure": "a calculated one from the Alexandria database"}, "values": {"sites": {"Rb1": {"Vzz_1e21_V_per_m2": -7.16, "asymmetry": 0.47, "Vzz_axis": "at 16° to its shortest bond (to O)", "isotope": "87Rb", "quadrupole_coupling_size_MHz": 23.1, "highest_NQR_line_MHz": 12.0}, "Rb2": {"Vzz_1e21_V_per_m2": -4.02, "asymmetry": 0.25, "Vzz_axis": "towards a neighbouring O", "isotope": "87Rb", "quadrupole_coupling_size_MHz": 13.0, "highest_NQR_line_MHz": 6.56}, "Np": {"Vzz_1e21_V_per_m2": null}, "Ge": {"Vzz_1e21_V_per_m2": -9.11, "asymmetry": 0.35, "isotope": "73Ge", "quadrupole_coupling_size_MHz": 43.2, "highest_NQR_line_MHz": 7.12}, "O1": {"Vzz_1e21_V_per_m2": 8.4, "asymmetry": 0.06, "isotope": "17O", "quadrupole_coupling_size_MHz": 5.2, "highest_NQR_line_MHz": 1.56}, "O2": {"Vzz_1e21_V_per_m2": 9.61, "asymmetry": 0.03, "isotope": "17O", "quadrupole_coupling_size_MHz": 5.95, "highest_NQR_line_MHz": 1.79}, "O3": {"Vzz_1e21_V_per_m2": 8.27, "asymmetry": 0.11, "isotope": "17O", "quadrupole_coupling_size_MHz": 5.12, "highest_NQR_line_MHz": 1.53}}}, "ground_state": {"method": "r²SCAN+U", "program": "dft", "energy_above_hull_meV_per_atom": 39, "magnetic_order": "ferromagnetic", "kind_of_order_is_decided_in_this_method": false}, "notes_on_the_results": {"notes": ["In 10²¹ V/m², Vzz comes out as +12.5 (asymmetry 0.06) at Np. That isn't given as a value, since the f shell may be partly filled, and this calculation can't be relied on for which of its orbitals are filled.", "The remaining notes are on the crystal's structure and ground state.", "The crystal's relaxation moved far from the starting structure.", "The crystal's relaxation began in space group P-3m1 with 14 atoms in the primitive cell, and didn't keep that symmetry.", "The magnetic order is undecided, since the lowest states are too close to rank with confidence.", "The electrons with a U may settle in several states, and this is the lowest that a search found in this cell. An order of f orbitals can distort a crystal far more here than it really does."]}, "run_times": {"this_property": ["r²SCAN+U single point with electric field gradients (14 atoms, 192 k-points, spin-polarised): 43 s on 16 vCPUs (Intel Xeon)."]}}